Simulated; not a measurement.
{"formula": "C14H12BrNO2", "space_group": "Pc", "property": "electric field gradients and quadrupole couplings", "method": {"name": "r²SCAN+rVV10", "program": "dft", "known_error": "In our tests on 74 crystals, 83 quadrupole couplings of various elements lay typically 10% from the measured ones, and within 25% four times in five, though small ones can be far off."}, "notes": ["The gradients are for atoms at rest. Vzz is the tensor's principal value of largest size. A coupling is the size of eQVzz/h, for the isotope's tabulated quadrupole moment Q (Stone, IAEA, INDC(NDS)-0833, 2021). A site's number counts its element's sites in the structure's order.", "Our tests had no ²H, and no ¹⁴N in a molecule. Where water or a CH₃, NH₃ or NH₄ group turns, a measured coupling is an average, and can be far smaller.", "The remaining notes are on the crystal's structure and ground state.", "In a crystal of molecules, the gap in r²SCAN+rVV10 was typically 35 to 45% narrower than by G₀W₀ in our tests."], "structure": {"cell": {"a": 13.982, "b": 6.646, "c": 6.437, "beta": 98.1}, "sites": [["C", "2a", 0, 0.174, 0], ["C", "2a", 0.0059, 0.3266, 0.4046], ["C", "2a", 0.0881, 0.1926, 0.1277], ["C", "2a", 0.0901, 0.2684, 0.3295], ["C", "2a", 0.3812, 0.2199, 0.0448], ["C", "2a", 0.4836, 0.2441, 0.78], ["C", "2a", 0.4903, 0.3014, 0.573], ["C", "2a", 0.5666, 0.1979, 0.9153], ["C", "2a", 0.5786, 0.3165, 0.5027], ["C", "2a", 0.6578, 0.2169, 0.8475], ["C", "2a", 0.6635, 0.276, 0.638], ["C", "2a", 0.7449, 0.1949, 0.9946], ["C", "2a", 0.914, 0.228, 0.0734], ["C", "2a", 0.9179, 0.3068, 0.2763], ["H", "2a", 0.009, 0.3885, 0.5611], ["H", "2a", 0.154, 0.1479, 0.0703], ["H", "2a", 0.3053, 0.248, 0.0544], ["H", "2a", 0.4007, 0.0685, 0.1013], ["H", "2a", 0.4253, 0.331, 0.14], ["H", "2a", 0.4239, 0.3371, 0.4712], ["H", "2a", 0.5636, 0.1511, 0.0755], ["H", "2a", 0.5842, 0.3656, 0.3443], ["H", "2a", 0.7377, 0.1663, 0.1594], ["H", "2a", 0.7996, 0.266, 0.6919], ["H", "2a", 0.8524, 0.3569, 0.3325], ["H", "2a", 0.9969, 0.1169, 0.8415], ["O", "2a", 0.392, 0.2433, 0.8298], ["O", "2a", 0.7483, 0.297, 0.5666], ["N", "2a", 0.8286, 0.2156, 0.9331], ["Br", "2a", 0.2097, 0.2903, 0.5091]], "relaxed_in": "r²SCAN+rVV10", "starting_structure": "a measured one from the Crystallography Open Database"}, "values": {"sites": {"C1": {"Vzz_1e21_V_per_m2": 2.79, "asymmetry": 0.09}, "C2": {"Vzz_1e21_V_per_m2": 2.68, "asymmetry": 0.2}, "C3": {"Vzz_1e21_V_per_m2": 2.6, "asymmetry": 0.21}, "C4": {"Vzz_1e21_V_per_m2": -3.34, "asymmetry": 0.65}, "C5": {"Vzz_1e21_V_per_m2": 4.5, "asymmetry": 0.07}, "C6": {"Vzz_1e21_V_per_m2": -3.12, "asymmetry": 0.43}, "C7": {"Vzz_1e21_V_per_m2": 2.59, "asymmetry": 0.23}, "C8": {"Vzz_1e21_V_per_m2": 1.92, "asymmetry": 0.13}, "C9": {"Vzz_1e21_V_per_m2": 2.2, "asymmetry": 0.21}, "C10": {"Vzz_1e21_V_per_m2": 1.51, "asymmetry": 0.24}, "C11": {"Vzz_1e21_V_per_m2": -3.17, "asymmetry": 0.17}, "C12": {"Vzz_1e21_V_per_m2": 3.56, "asymmetry": 0.24}, "C13": {"Vzz_1e21_V_per_m2": -2.57, "asymmetry": 0.5}, "C14": {"Vzz_1e21_V_per_m2": 2.73, "asymmetry": 0.14}, "H1": {"Vzz_1e21_V_per_m2": 2.85, "asymmetry": 0.06, "isotope": "2H", "quadrupole_coupling_size_MHz": 0.197, "highest_NQR_line_MHz": 0.151}, "H2": {"Vzz_1e21_V_per_m2": 2.91, "asymmetry": 0.07, "isotope": "2H", "quadrupole_coupling_size_MHz": 0.201, "highest_NQR_line_MHz": 0.154}, "H3": {"Vzz_1e21_V_per_m2": 2.8, "asymmetry": 0.09, "isotope": "2H", "quadrupole_coupling_size_MHz": 0.194, "highest_NQR_line_MHz": 0.15}, "H4": {"Vzz_1e21_V_per_m2": 2.71, "asymmetry": 0.08, "isotope": "2H", "quadrupole_coupling_size_MHz": 0.187, "highest_NQR_line_MHz": 0.144}, "H5": {"Vzz_1e21_V_per_m2": 2.71, "asymmetry": 0.09, "isotope": "2H", "quadrupole_coupling_size_MHz": 0.187, "highest_NQR_line_MHz": 0.145}, "H6": {"Vzz_1e21_V_per_m2": 2.85, "asymmetry": 0.06, "isotope": "2H", "quadrupole_coupling_size_MHz": 0.197, "highest_NQR_line_MHz": 0.151}, "H7": {"Vzz_1e21_V_per_m2": 2.87, "asymmetry": 0.09, "isotope": "2H", "quadrupole_coupling_size_MHz": 0.198, "highest_NQR_line_MHz": 0.153}, "H8": {"Vzz_1e21_V_per_m2": 2.87, "asymmetry": 0.06, "isotope": "2H", "quadrupole_coupling_size_MHz": 0.198, "highest_NQR_line_MHz": 0.152}, "H9": {"Vzz_1e21_V_per_m2": 2.58, "asymmetry": 0.07, "isotope": "2H", "quadrupole_coupling_size_MHz": 0.178, "highest_NQR_line_MHz": 0.137}, "H10": {"Vzz_1e21_V_per_m2": 2.01, "asymmetry": 0.28, "isotope": "2H", "quadrupole_coupling_size_MHz": 0.139, "highest_NQR_line_MHz": 0.114}, "H11": {"Vzz_1e21_V_per_m2": 2.8, "asymmetry": 0.08, "isotope": "2H", "quadrupole_coupling_size_MHz": 0.193, "highest_NQR_line_MHz": 0.149}, "H12": {"Vzz_1e21_V_per_m2": 2.85, "asymmetry": 0.06, "isotope": "2H", "quadrupole_coupling_size_MHz": 0.197, "highest_NQR_line_MHz": 0.15}, "O1": {"Vzz_1e21_V_per_m2": 17.6, "asymmetry": 0.77, "isotope": "17O", "quadrupole_coupling_size_MHz": 10.9, "highest_NQR_line_MHz": 2.99}, "O2": {"Vzz_1e21_V_per_m2": 13.3, "asymmetry": 0.43, "isotope": "17O", "quadrupole_coupling_size_MHz": 8.23, "highest_NQR_line_MHz": 2.39}, "N": {"Vzz_1e21_V_per_m2": -7.35, "asymmetry": 0.08, "isotope": "14N", "quadrupole_coupling_size_MHz": 3.63, "highest_NQR_line_MHz": 2.8}, "Br": {"Vzz_1e21_V_per_m2": 73.4, "asymmetry": 0.09, "Vzz_axis": "towards a neighbouring C", "isotope": "79Br", "quadrupole_coupling_size_MHz": 548, "highest_NQR_line_MHz": 274}}}, "ground_state": {"method": "r²SCAN+rVV10", "program": "dft", "energy_above_hull_meV_per_atom": 265, "magnetic_order": "none"}, "notes_on_the_results": {"notes": ["Among the atoms of Br, Vzz lies along 2 different directions.", "By Löwdin's projections, Br's p orbital along the axis of Vzz holds 1.19 electrons, and the two across it 1.94 each on average. These counts move charge from anions to cations, so they compare only between sites with like neighbours, and to about 0.03 electron. In our tests such counts followed large changes of a gradient, but not always those of about 10%.", "The remaining notes are on the crystal's structure and ground state.", "Its volume ends 7% smaller than in the measured structure from which it began. The calculation leaves out thermal and zero-point expansion."]}, "run_times": {"this_property": ["r²SCAN+rVV10 single point with electric field gradients (60 atoms, 72 k-points): 22 s on 16 vCPUs (Intel Xeon).", "r²SCAN+rVV10 single point (60 atoms, 72 k-points): 36 s on 16 vCPUs (Intel Xeon).", "Together these used 15 vCPU-minutes."]}}